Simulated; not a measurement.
{"formula": "CoMn3O8", "space_group": "P6_3mc", "property": "phonon spectrum", "method": {"name": "harmonic phonons by finite displacements in r²SCAN+U", "program": "The DFT code for the forces and phonopy 4.13 for the interpolation, with our own scripts for the force constants and sums", "known_error": "In our tests of r²SCAN on magnetic insulators, mostly with a U, the highest optical frequency at Γ, without any longitudinal shift, was typically 1% from the measured one and at worst 35% (17 crystals), and the entropy, which lacks the spins' part, up to 22% too low (4)."}, "notes": ["The force constants are from frozen waves at 4 distinct wavevectors, on a superlattice that is at least 11 Å across.", "The LO–TO splitting is from Born charges and ε∞ found by perturbation theory with PBEsol+U, on the crystal as relaxed in PBEsol+U, with a U of 3.32 eV on Co and 3.9 eV on Mn, so the longitudinal modes and the highest frequency are less sure than the rest.", "The sums over the modes are given whether or not the crystal survives to each temperature, and leave out anharmonicity, thermal expansion and the spins' part.", "The forces are those of its calculated ferrimagnetic order at 0 K.", "An instability between the calculated wavevectors could be missed, as could a weak one to a uniform strain.", "The Debye temperature is that of a Debye spectrum with the same mean frequency, and can lie far from the usual one, which rests on the sound waves.", "The dispersion's lines are in the reciprocal axes of the conventional cell, and run from Γ up to the wave that doubles the primitive cell. A point with * is interpolated, which is least sure for the lowest branches, and can make a real mode imaginary. At ζ = 0 the longitudinal modes have their shift for that direction.", "The remaining notes are on the crystal's structure and ground state.", "In our tests on oxides, the gap in r²SCAN with a U missed measured ones by 0.5 eV on average, and was about as often too wide as too narrow.", "r²SCAN+U can choose the wrong magnetic order, or give one to a crystal that really has none."], "caution": "The crystal's structure or ground state is in some doubt; see the notes after the results.", "structure": {"cell": {"a": 5.66, "c": 8.519}, "sites": [["Co", "2b", "1/3", "2/3", 0], ["Mn", "6c", 0.1676, 0.8324, 0.2766], ["O", "2a", 0, 0, 0.1683], ["O", "2b", "1/3", "2/3", 0.3886], ["O", "6c", 0.169, 0.831, 0.8862], ["O", "6c", 0.4781, 0.5219, 0.1435]], "relaxed_in": "r²SCAN+U (U = 2.3 eV on Co and 1.7 eV on Mn)", "starting_structure": "a calculated one from the Materials Project"}, "values": {"has_imaginary_modes": false, "highest_frequency_cm-1": 734, "optical_frequencies_at_gamma_cm-1": [126, 126, 192, 201, 211, 217, 217, 220, 220, 239, 239, 267, 267, 299, 299, 315, 317, 317, 341, 355, 371, 371, 373, 375, 375, 440, 479, 482, 496, 496, 500, 501, 501, 510, 510, 510, 510, 515, 516, 516, 518, 525, 527, 527, 530, 530, 535, 535, 544, 551, 551, 554, 573, 573, 594, 594, 605, 605, 609, 625, 637, 643, 643, 647, 647, 661, 663, 684, 732], "frequencies_at_zone_boundary_cm-1": {"A": [79, 79, 79, 79, 128, 128, 202, 202, 224, 224, 224, 224, 255, 255, 255, 255, 302, 302, 302, 302, 341, 341, 370, 370, 378, 378, 378, 378, 457, 457, 496, 496, 499, 499, 499, 499, 509, 509, 509, 509, 516, 516, 516, 516, 521, 521, 534, 534, 534, 534, 537, 537, 565, 565, 565, 565, 600, 600, 600, 600, 607, 607, 641, 641, 646, 646, 646, 646, 661, 661, 730, 730], "L": [121, 121, 138, 138, 188, 188, 189, 189, 228, 228, 239, 239, 270, 270, 283, 283, 299, 299, 300, 300, 315, 315, 330, 330, 356, 356, 378, 378, 447, 447, 477, 477, 494, 494, 498, 498, 500, 500, 511, 511, 519, 519, 524, 524, 536, 536, 540, 540, 546, 546, 563, 563, 570, 570, 573, 573, 588, 588, 594, 594, 612, 612, 631, 631, 644, 644, 665, 665, 681, 681, 709, 709], "M": [124, 132, 137, 160, 163, 179, 187, 192, 219, 232, 239, 254, 266, 277, 277, 283, 293, 294, 297, 299, 316, 323, 327, 347, 347, 350, 376, 395, 441, 443, 461, 474, 495, 495, 497, 500, 504, 505, 510, 510, 522, 526, 527, 532, 536, 537, 539, 541, 544, 553, 554, 558, 565, 571, 571, 581, 587, 590, 593, 596, 611, 615, 629, 630, 644, 645, 656, 667, 675, 683, 708, 723]}, "dispersion_cm-1": {"(ζ, 0, 0)": {"ζ = 0": [0, 0, 0, 126, 126, 192, 201, 211, 217, 217, 220, 220, 239, 239, 267, 269, 299, 308, 315, 317, 317, 341, 355, 371, 371, 373, 375, 375, 440, 479, 482, 496, 496, 500, 501, 506, 510, 510, 510, 515, 516, 516, 518, 523, 525, 527, 527, 530, 532, 535, 544, 545, 551, 554, 573, 573, 583, 594, 594, 605, 609, 625, 636, 637, 643, 647, 647, 661, 663, 684, 695, 732], "ζ = 1/4*": [69, 76, 131, 144, 162, 189, 191, 204, 208, 209, 224, 228, 248, 253, 277, 279, 291, 293, 314, 318, 330, 342, 344, 352, 353, 365, 370, 390, 452, 460, 465, 473, 489, 495, 498, 501, 507, 507, 515, 517, 522, 523, 525, 526, 531, 534, 536, 539, 540, 543, 544, 557, 557, 561, 574, 579, 584, 586, 590, 599, 612, 619, 631, 634, 644, 648, 650, 669, 674, 682, 703, 723], "ζ = 1/2": [124, 132, 137, 160, 163, 179, 187, 192, 219, 232, 239, 254, 266, 277, 277, 283, 293, 294, 297, 299, 316, 323, 327, 347, 347, 350, 376, 395, 441, 443, 461, 474, 495, 495, 497, 500, 504, 505, 510, 510, 522, 526, 527, 532, 536, 537, 539, 541, 544, 553, 554, 558, 565, 571, 571, 581, 587, 590, 593, 596, 611, 615, 629, 630, 644, 645, 656, 667, 675, 683, 708, 723]}, "(ζ, ζ, 0)": {"ζ = 0": [0, 0, 0, 126, 126, 192, 201, 211, 217, 217, 220, 220, 239, 239, 267, 269, 299, 308, 315, 317, 317, 341, 355, 371, 371, 373, 375, 375, 440, 479, 482, 496, 496, 500, 501, 506, 510, 510, 510, 515, 516, 516, 518, 523, 525, 527, 527, 530, 532, 535, 544, 545, 551, 554, 573, 573, 583, 594, 594, 605, 609, 625, 636, 637, 643, 647, 647, 661, 663, 684, 695, 732], "ζ = 1/3*": [134, 148, 148, 172, 176, 176, 188, 222, 223, 223, 244, 244, 254, 264, 264, 277, 277, 286, 306, 306, 309, 327, 330, 330, 368, 368, 404, 409, 409, 409, 470, 470, 497, 497, 500, 500, 507, 507, 513, 514, 514, 517, 525, 528, 540, 540, 545, 545, 546, 548, 548, 553, 571, 571, 571, 581, 581, 589, 604, 604, 613, 618, 632, 632, 643, 643, 661, 661, 672, 690, 708, 708], "ζ = 1/2": [124, 132, 137, 160, 163, 179, 187, 192, 219, 232, 239, 254, 266, 277, 277, 283, 293, 294, 297, 299, 316, 323, 327, 347, 347, 350, 376, 395, 441, 443, 461, 474, 495, 495, 497, 500, 504, 505, 510, 510, 522, 526, 527, 532, 536, 537, 539, 541, 544, 553, 554, 558, 565, 571, 571, 581, 587, 590, 593, 596, 611, 615, 629, 630, 644, 645, 656, 667, 675, 683, 708, 723]}, "(0, 0, ζ)": {"ζ = 0": [0, 0, 0, 126, 126, 192, 201, 211, 217, 217, 220, 220, 239, 239, 267, 267, 299, 299, 315, 317, 317, 351, 355, 371, 371, 375, 375, 383, 440, 479, 489, 496, 496, 500, 501, 501, 510, 510, 510, 510, 516, 516, 518, 525, 527, 527, 527, 530, 530, 535, 535, 544, 551, 551, 573, 573, 594, 594, 602, 605, 605, 609, 634, 637, 643, 643, 647, 647, 661, 663, 705, 732], "ζ = 1/4*": [40, 40, 68, 111, 111, 177, 195, 208, 221, 221, 222, 222, 242, 242, 265, 265, 298, 298, 311, 311, 327, 349, 359, 375, 375, 377, 377, 380, 445, 472, 492, 497, 497, 500, 500, 500, 507, 507, 511, 511, 517, 517, 518, 520, 520, 525, 529, 529, 529, 537, 537, 542, 556, 556, 572, 572, 595, 595, 604, 604, 604, 608, 637, 639, 644, 644, 647, 647, 661, 662, 714, 734], "ζ = 1/2": [79, 79, 79, 79, 128, 128, 202, 202, 224, 224, 224, 224, 255, 255, 255, 255, 302, 302, 302, 302, 341, 341, 370, 370, 378, 378, 378, 378, 457, 457, 496, 496, 499, 499, 499, 499, 509, 509, 509, 509, 516, 516, 516, 516, 521, 521, 534, 534, 534, 534, 537, 537, 565, 565, 565, 565, 600, 600, 600, 600, 607, 607, 641, 641, 646, 646, 646, 646, 661, 661, 730, 730]}}, "density_of_states": {"bin_width_cm-1": 40, "percent_of_modes": [0, 0, 2, 3, 5, 6, 5, 7, 7, 4, 1, 5, 13, 15, 10, 6, 7, 3, 1]}, "mean_frequency_cm-1": 445, "mean_frequency_by_element_cm-1": {"Co": 334, "Mn": 339, "O": 499}, "debye_temperature_of_the_mean_frequency_K": 854, "widest_gap_cm-1": 0, "zero_point_energy_meV_per_atom": 82.8, "vibrational_free_energy_meV_per_atom": {"50 K": 83, "100 K": 82, "200 K": 78, "298 K": 67, "600 K": 3, "1000 K": -135}, "vibrational_entropy_J_per_K_mol_atoms": {"50 K": 0.3, "100 K": 1.9, "200 K": 7.1, "298 K": 12.9, "600 K": 27.0, "1000 K": 38.9}, "isochoric_heat_capacity_J_per_K_mol_atoms": {"50 K": 0.9, "100 K": 4.1, "200 K": 11.9, "298 K": 17.0, "600 K": 22.5, "1000 K": 24.0}, "isochoric_specific_heat_at_298_K_J_per_g_K": 0.58, "mean_on_site_force_constant_N_per_m": {"Co": 462, "Mn": 456, "O": 254}, "rms_displacement_along_one_axis_at_298_K_Å": {"Co": 0.053, "Mn": 0.055, "O": 0.066}, "rms_displacement_along_one_axis_at_0_K_Å": {"Co": 0.033, "Mn": 0.034, "O": 0.05}, "rms_displacement_by_axis_at_298_K_Å": {"Co": {"c": 0.051, "perpendicular to c": 0.053}, "Mn": {"c": 0.061, "perpendicular to c": 0.051}, "O": {"c": 0.069, "perpendicular to c": 0.065}}}, "ground_state": {"method": "r²SCAN+U", "program": "dft", "energy_above_hull_meV_per_atom": 92, "magnetic_order": "ferrimagnetic"}, "notes_on_the_results": {"notes": ["The optical frequencies at Γ are without the shift of the longitudinal modes, which takes none above the highest.", "The zone's boundary is listed only where a wave doubles the cell. The softest mode there has 51% of its kinetic energy on Mn, 36% on O and 13% on Co, and moves the atoms mostly perpendicular to c.", "The spectrum has no gap wider than 6 cm⁻¹.", "The remaining notes are on the crystal's structure and ground state.", "The gap depends on the magnetic order: on the k-points of the final runs in r²SCAN+U, an order with opposed spins at +2.1 meV per Co or Mn atom has a gap about 0.4 eV wider than the given order's."]}, "run_times": {"this_property": ["r²SCAN+U single point (24 atoms, 144 k-points, spin-polarised): 65 s on 4 vCPUs (Intel Xeon).", "r²SCAN+U single point, 69 runs (spin-polarised): from 32 s (24 atoms, 144 k-points) to 8.8 min (48 atoms, 72 k-points) on 16 vCPUs, summing to 3.1 h.", "PBEsol+U single point, 11 runs (24 atoms, spin-polarised): from 16 s (48 k-points, light settings) to 91 s (48 k-points) on 4 vCPUs (Intel Xeon), summing to 8.8 min.", "PBEsol+U search for the lowest filling of the orbitals, 2 runs (24 atoms, 18 k-points, spin-polarised, light settings): 24 s to 2.0 min each on 4 vCPUs (Intel Xeon).", "PBEsol+U relaxation (24 atoms, 100 k-points, spin-polarised, 5 steps): 17 s on 16 vCPUs (Intel Xeon).", "PBEsol+U single point with band energies, 3 runs (24 atoms, 245 k-points, spin-polarised): from 19 s (bands at 76 k-points) to 33 s (bands at 44 k-points) on 16 vCPUs, summing to 75 s.", "PBEsol+U DFPT permittivity and Born charges with their ground state (24 atoms, 245 k-points, further k-points of its own for the field's response, spin-polarised): 2.3 min on 16 vCPUs (Intel Xeon).", "phonopy, phonon spectrum and thermal properties from given force constants (24 atoms): 5 s on 4 vCPUs (AMD EPYC).", "phonopy, phonon density of states from given force constants (24 atoms): 3 s on 4 vCPUs (AMD EPYC).", "phonopy, phonon dispersion from given force constants (24 atoms): 2 s on 4 vCPUs (AMD EPYC).", "Together these used 52 vCPU-hours."]}}